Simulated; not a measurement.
{"formula": "UO2Cl2", "space_group": "Pnma", "property": "point defect", "of": {"defect": "interstitial Cl"}, "method": {"name": "DD-RSH-CAM supercell at one k-point, with the atoms held where r²SCAN left them after a search in PBEsol, and corrected for its size", "program": "VASP 6.6.1, with our DFT code for the band gap and the permittivities, and pydefect 0.10.1 for the correction"}, "notes": ["Charges from +3 to −1 were calculated, in a supercell of 60 atoms whose images lie 10.3 Å apart. There, at one mean-value k-point, away from Γ, VASP relaxed 22 defect structures with PBEsol, and then, with r²SCAN, the best at each charge that the defect held. A relaxation stops, often at its first step in the second functional, once it is predicted to gain under 4 meV more in the first or 8 meV in the second, and that gain is counted. One that runs out of steps may have up to 50 meV left. The size correction (after Kumagai and Oba) uses a static permittivity of 5.3 to 14.3 by axis.", "Each charge's spin was chosen at a k-point that splits degenerate levels, and in PBEsol unless another came close there, so a higher one may be the true one. Only its likeliest places were calculated, so a lower one may have been missed. Only the nearest neighbours are listed, so longer bonds may be left out.", "The remaining notes are on the crystal's structure and ground state.", "Where empty 5f levels set the gap, that in r²SCAN can be far narrower than a hybrid functional's, and we haven't tested it against measurement.", "With spin–orbit coupling a gap in r²SCAN is usually too narrow, so it needn't be nearer the real one than the gap without."], "caution": "Some of these results are doubtful; see the notes after them.", "values": {"host_band_gap_eV": 5.38, "stable_charges": [3, 1, 0, -1], "further_charges_may_be_stable": true, "transition_levels": [{"charges": "+3/+1", "above_valence_band_eV": 0.95, "below_conduction_band_eV": 4.44}, {"charges": "+1/0", "above_valence_band_eV": 2.76, "below_conduction_band_eV": 2.63}, {"charges": "0/-1", "above_valence_band_eV": 3.04, "below_conduction_band_eV": 2.34}]}, "structure": {"cell": {"a": 5.792, "b": 8.471, "c": 8.79}, "sites": [["U", "4c", 0.0665, 0.25, 0.0699], ["O", "4c", 0.2999, 0.25, 0.9449], ["O", "4c", 0.3334, 0.25, 0.2908], ["Cl", "8d", 0.1824, 0.558, 0.1256]], "relaxed_in": "r²SCAN", "starting_structure": "a measured one from the Crystallography Open Database"}, "ground_state": {"method": "r²SCAN", "program": "our DFT code", "energy_above_hull_meV_per_atom": 0, "magnetic_order": "none"}, "notes_on_the_results": {"notes": ["VASP then ran DD-RSH-CAM on five of the defect's structures and on the perfect cell, with the atoms held. Those are the states that were stable in r²SCAN or might become so, and the hybrid hasn't tested any other charge. The valence-band top is the perfect cell's highest level, moved by r²SCAN's step from its k-point to the true top, and the gap of 5.4 eV is DD-RSH-CAM's by our DFT code. These values leave out spin–orbit coupling, which narrows the ground state's gap by 0.34 eV. DD-RSH-CAM's share of exact exchange falls from 100% at short range to 25% at long range, which is the inverse of the crystal's electronic permittivity, and is half way between at 0.4 Å. Where a band edge is made of f levels, DD-RSH-CAM's gap can be far too wide. In our tests of CeO₂ and ThO₂, whose f shells are empty, it is 5.0 and 7.3 eV, where HSE06 gives 3.6 and 6.1.", "As the Fermi level rises through the gap, the defect's charge goes from +3 to +1, then 0, then −1. (+3/+1) lies 0.95 eV above the valence-band top and 4.44 eV below the conduction-band bottom. It takes more than one electron at once (negative U), and there the charge +2 lies 0.84 eV higher. (+1/0) lies 2.76 eV above the valence-band top and 2.63 eV below the conduction-band bottom. (0/−1) lies 3.04 eV above the valence-band top and 2.34 eV below the conduction-band bottom.", "Counting from the valence-band top, the study from r²SCAN's energies, in HSE06's gap of 3.4 eV, has (+3/+1) at 0.05 eV; (+1/−1) at 1.91 eV. That puts (+3/+1) 3.39 eV and (+1/−1) 1.52 eV below HSE06's conduction-band bottom.", "At a charge of −1, it has 4 O at 2.65 to 3.10 Å, 2 U at 2.71 to 2.86 Å and 5 Cl at 2.99 to 3.51 Å, and one O atom has moved 0.9 Å away from it. At a charge of 0, with one unpaired electron and 90% of the atoms' spin on two Cl, it has 1 Cl at 2.49 Å, 1 U at 2.80 Å and 3 O at 2.82 to 3.02 Å, and one Cl atom has moved 0.9 Å away from it. At a charge of +1, it has 2 Cl at 2.16 to 2.37 Å, and one Cl atom has moved 0.9 Å away from it. At a charge of +3, it has 1 Cl at 2.01 Å, and one Cl atom has moved 1.7 Å off its site.", "At a charge of +3, DD-RSH-CAM leaves a force of 1.3 eV/Å, net of any in the perfect cell, on an atom, so that state might gain up to some tenths of an eV by relaxing.", "Much of the conduction-band bottom lies on U, whose 5f levels r²SCAN misplaces, so the defect's levels are less sure than usual. The search stops at a charge of +3, though the defect has more electrons to lose. So a level may be missing where the Fermi level is low.", "In the study in r²SCAN, the last hole at a charge of +3 is bound hardly more deeply, if at all, than one that traps itself in the perfect crystal, which gains 0.79 eV with its self-interaction avoided. So it may belong or pass to the host, and that charge may not be stable."], "on_the_method": {"known_error": "This sort of defect wasn't checked systematically, but donors' levels deeper than 0.1 eV were 0.4 eV from measured ones on average, and anion vacancies' 0.2 eV."}}, "run_times": {"this_property": ["Our DFT code, r²SCAN DFPT permittivity and Born charges with their ground state (20 atoms, 54 k-points, 96-point k-mesh for the field's response in a reduced basis): 7.9 min on 16 vCPUs (AMD EPYC).", "Our DFT code, RPA@r²SCAN dielectric matrix at one q-point with its ground state (20 atoms, 2 k-points, 1,799 empty bands, 150 eV screening cutoff): 87 s on 16 vCPUs (Intel Xeon).", "Our DFT code, DD-RSH-CAM single point (20 atoms, 36 k-points): 3.5 min on 16 vCPUs (Intel Xeon).", "Our DFT code, DD-RSH-CAM's screened stand-in single point with band energies (20 atoms, 36 k-points, bands at 3 k-points): 4.8 min on 16 vCPUs (Intel Xeon).", "Our DFT code, r²SCAN single point (20 atoms, 24 k-points): 41 s on 4 vCPUs (AMD EPYC).", "Our DFT code, HSE06 single point with band energies (20 atoms, 36 k-points, bands at 3 k-points): 5.5 min on 16 vCPUs (Intel Xeon).", "Our DFT code, r²SCAN single point with band energies (20 atoms, 54 k-points, bands at 4 k-points): 10 s on 4 vCPUs (AMD EPYC).", "Our DFT code, r²SCAN DFPT Γ-point phonons, permittivity and Born charges with their ground state (20 atoms, 54 k-points, 96-point k-mesh for the field's response in a reduced basis): 18 min on 16 vCPUs (Intel Xeon).", "pydefect, finite-size charge corrections, 28 runs: 2 to 3 s each on 4 vCPUs, summing to 58 s.", "Its runs, timed or not, include those on the perfect crystal, and the semilocal search for the defect's structures."]}}